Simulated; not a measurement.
{"formula": "CrVO3", "space_group": "P1", "property": "altermagnetism and spin splitting", "method": {"name": "r²SCAN+U (U = 1 eV on Cr and 1 eV on V)", "program": "dft", "known_error": "Its classing of a given order agreed with a second analysis for all 137 antiferromagnets in our tests, so it is as sure as the calculated order and structure."}, "notes": ["The remaining notes are on the crystal's structure and ground state.", "In our tests on oxides, the gap in r²SCAN with a U missed measured ones by 0.5 eV on average, and was about as often too wide as too narrow.", "r²SCAN+U can choose the wrong magnetic order, or give one to a crystal that really has none."], "structure": {"cell": {"a": 5.005, "b": 5.431, "c": 7.354, "alpha": 83.52, "beta": 90.01, "gamma": 89.93}, "sites": [["Cr", "1a", 0, 0, 0], ["Cr", "1a", -0.0018, 0.6114, 0.3066], ["Cr", "1a", -0.0001, 0.607, 0.8083], ["Cr", "1a", 0.4989, 0.1105, 0.3045], ["V", "1a", 0.4984, 0.1046, 0.8033], ["V", "1a", 0.4995, 0.5041, 0.0082], ["V", "1a", 0.4995, 0.5067, 0.5057], ["V", "1a", 0.9971, 1.0085, 0.4998], ["O", "1a", 0.1487, 0.6516, 0.5573], ["O", "1a", 0.1529, 0.957, 0.2501], ["O", "1a", 0.1925, 0.3046, 0.9063], ["O", "1a", 0.304, 0.8036, 0.9049], ["O", "1a", 0.3418, 0.4559, 0.2542], ["O", "1a", 0.3531, 0.1502, 0.5567], ["O", "1a", 0.6525, 0.1502, 0.0561], ["O", "1a", 0.656, 0.4584, 0.7521], ["O", "1a", 0.6901, 0.8063, 0.3984], ["O", "1a", 0.8051, 0.3068, 0.3995], ["O", "1a", 0.8484, 0.6526, 0.058], ["O", "1a", 0.8527, 0.9563, 0.7497]], "relaxed_in": "r²SCAN+U (U = 1 eV on Cr and 1 eV on V)", "starting_structure": "a calculated one from the Materials Project"}, "values": {"is_altermagnet": false, "largest_spin_moment_within_a_sphere_μB": 2.43}, "ground_state": {"method": "r²SCAN+U", "program": "dft", "energy_above_hull_meV_per_atom": 9, "magnetic_order": "antiferromagnetic"}, "notes_on_the_results": {"notes": ["In the calculated order, spins are opposed in all of the Cr1–Cr3 pairs at 2.69 Å and in all of the Cr2–V4 pairs at 2.71 Å. An element's sites are numbered as they come in the structure. The real crystal's pattern can be another.", "It isn't an altermagnet, since a translation takes one spin's atoms to the other's, which makes the two spins' bands the same at every k-point. None of the orders that were searched is one."]}}